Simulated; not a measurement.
{"formula": "Tl3CeBi2S6", "space_group": "C2/m", "property": "band gap", "method": {"name": "HSE06, without phonons or spin–orbit coupling", "program": "dft", "known_error": "We have no test on such magnets, and in our tests on 44 magnetic insulators of 3d metals HSE06 missed the measured gap by 0.7 eV on average."}, "notes": ["The least direct gap is taken within one spin.", "Spin–orbit coupling, which is left out, may narrow or close this gap.", "In our tests on 266 insulators with bismuth, it took 0.45 eV off the gap in the median, and up to 1.7.", "HSE06 with spin–orbit coupling isn't set up here for magnets.", "Coordinates of k are in the reciprocal axes of the conventional cell.", "The remaining notes are on the crystal's structure and ground state.", "r²SCAN leaves the 4f electron of trivalent Ce at the Fermi level, which can make an insulator a metal. A partly filled 4f shell has several states in r²SCAN, and a calculation can end in one that is up to 0.1 eV per atom above the lowest.", "r²SCAN+rVV10 can choose the wrong magnetic order, or give one to a crystal that really has none."], "caution": "The crystal's structure or ground state is in some doubt; see the notes after the results.", "values": {"band_gap_eV": 1.62, "gap_type": "indirect", "valence_top_at": "zone-boundary point k = (0, 0, 0.5)", "conduction_bottom_at": "zone-boundary point k = (0, 1, 0)", "least_direct_gap_eV": 1.92, "least_direct_gap_at": "zone-boundary point k = (0, 1, 0)", "band_gap_with_spin_orbit_eV": null}, "structure": {"cell": {"a": 7.154, "b": 12.386, "c": 7.745, "beta": 107.92}, "sites": [["Tl", "2a", 0, 0, 0], ["Tl", "4g", 0, 0.3339, 0], ["Ce", "2d", 0, 0.5, 0.5], ["Bi", "4h", 0, 0.1664, 0.5], ["S", "4i", 0.2334, 0, 0.7086], ["S", "8j", 0.2384, 0.3322, 0.711]], "relaxed_in": "r²SCAN+rVV10", "starting_structure": "a calculated one from the Alexandria database"}, "ground_state": {"method": "r²SCAN+rVV10", "program": "dft", "energy_above_hull_meV_per_atom": 0, "band_gap_eV": 0.18, "band_gap_with_spin_orbit_eV": 0.0, "magnetic_order": "ferromagnetic", "kind_of_order_is_decided_in_this_method": false}, "notes_on_the_results": {"notes": ["Both edges belong to the minority spin.", "The remaining notes are on the crystal's structure and ground state.", "The magnetic order is undecided, since the lowest states are too close to rank with confidence. The spins lie 7.2 Å or more apart and hardly couple, so they would be paramagnetic at all but the lowest temperatures."]}, "run_times": {"this_property": ["HSE06 single point with band energies (12 atoms, 3×3×3 k-mesh, bands at 5 k-points, spin-polarised): 13 min on 16 vCPUs (Intel Xeon)."]}}